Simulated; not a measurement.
{"formula": "RbCe2Br7", "space_group": "Cmmm", "property": "orbital make-up of the electronic states", "method": {"name": "r²SCAN+U (U = 1 eV on Ce), with Löwdin's projections of the states", "program": "dft", "known_error": "We haven't tested it with a U on an f shell, and without a U another choice of orbitals often changes a share by 10 to 60% of itself, and typically moves a centre by 0.1 eV, or by 0.3 for an early metal's d and 0.7 for a metal's p."}, "notes": ["The DFT code projects the states on free atoms' orbitals, made orthogonal by Löwdin's method, and our own script averages over energy, so counts and shares are approximate.", "A shell's centre is the mean energy of the middle 80% of its filled states, over all its element's atoms, and its marks are the means around their 10% and 90% points. Its count includes its share of the bonds, so a formally empty shell has one too.", "Energies are from the valence-band top, and states are counted down to −12 eV, or −17 for Rb 4p, Ce 5d and Br 4p. A shell may have gaps between its marks, so its centre is a mean and needn't be a level. Weight in a distant band can pull a mark far out, and the centre too.", "The U lowers the filled states of the shell that it acts on and raises the empty ones, so these figures depend on its size.", "The shares of the highest filled and the lowest empty state are means over any states that are degenerate with them. Those within 0.3 eV can differ, since a flatter band nearby can outweigh that state.", "The rest of the states lies in shells that aren't named, such as most elements' outer s, or in no orbital, as between the atoms. Most metals' empty p shells aren't projected on, so their neighbours' counts and shares take in part of that weight.", "The d shell of Ce is wide enough to take in part of the neighbours' states, so its weight in the filled states can be too high.", "These states are calculated without spin–orbit coupling, which would split Br 4p, Ce 4f and Rb 4p.", "The remaining notes are on the crystal's structure and ground state.", "In our tests on UO₂, CeO₂ and CeF₃, the gap in r²SCAN+U was about 1 to 3 eV too narrow (against the measured gaps in Chen and Kaltsoyannis, J. Phys. Chem. C 126, 11426, 2022; Lukens et al., Chemical Science, 2023; and Itoh et al., Journal of Luminescence, 2009).", "r²SCAN+U can choose the wrong magnetic order, or give one to a crystal that really has none."], "caution": "The crystal's structure or ground state is in some doubt; see the notes after the results.", "structure": {"cell": {"a": 9.309, "b": 14.766, "c": 5.807}, "sites": [["Rb", "2a", 0, 0, 0], ["Ce", "4j", 0, 0.3004, 0.5], ["Br", "2c", 0.5, 0, 0.5], ["Br", "4i", 0, 0.284, 0], ["Br", "8q", 0.1884, 0.136, 0.5]], "relaxed_in": "r²SCAN+U (U = 1 eV on Ce)", "starting_structure": "a calculated one from the Alexandria database"}, "values": {"filled_shells": {"Rb 4p": {"electrons_per_atom": 6.0, "centre_eV": -10.71, "lower_mark_eV": -10.7, "upper_mark_eV": -10.7}, "Ce 5d": {"electrons_per_atom": 1.6, "centre_eV": null, "lower_mark_eV": null, "upper_mark_eV": -1.8}, "Ce 4f": {"electrons_per_atom": 1.2, "centre_eV": -0.17, "lower_mark_eV": -1.8, "upper_mark_eV": 0.0}, "Br 4p": {"electrons_per_atom": 5.4, "centre_eV": -2.18, "lower_mark_eV": -3.3, "upper_mark_eV": -1.2}}, "shares_within_0.3_eV_of_the_valence_band_top_percent": {"Ce 4f": 97, "Br 4p": 3}, "shares_within_0.3_eV_of_the_conduction_band_bottom_percent": {"Ce 4f": 97, "Br 4p": 2, "Ce 5d": 1, "the rest": 1}, "shares_of_the_highest_filled_state_percent": {"Ce 4f": 97, "Br 4p": 3}, "shares_of_the_lowest_empty_state_percent": {"Ce 4f": 97, "Br 4p": 1, "Ce 5d": 1, "the rest": 1}}, "ground_state": {"method": "r²SCAN+U", "program": "dft", "energy_above_hull_meV_per_atom": 50, "magnetic_order": "antiferromagnetic", "kind_of_order_is_decided_in_this_method": false}, "notes_on_the_results": {"notes": ["Part of Ce 5d lies far down, among the s bands, which pull its lower mark down to −13.5 eV, and can pull its centre too, which comes out at −3.78 eV, so neither is given as a value.", "The highest energy at which Rb 4p holds most of the states is −10.65 eV, and the next band begins 6.70 eV above that.", "The remaining notes are on the crystal's structure and ground state.", "The magnetic order is undecided, since the lowest states are too close to rank with confidence.", "The gap depends on the order: in r²SCAN+U and on the same k-points, another state, with a net moment of 2.0 μB per formula unit, has a gap that is 0.14 eV narrower.", "The electrons with a U may settle in several states, and this is the lowest that a search found in this cell."]}, "run_times": {"this_property": ["r²SCAN+U single point with density of states (20 atoms, 48 k-points, 245-point k-mesh for the density of states, spin-polarised): 99 s on 16 vCPUs (Intel Xeon)."]}}